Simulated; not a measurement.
{"formula": "Li3Fe2HP4O14", "space_group": "P-1", "property": "band gap", "method": {"name": "HSE06, without phonons or spin–orbit coupling", "program": "dft", "known_error": "In our tests on 44 magnetic insulators of 3d metals, HSE06 missed the measured gap, mostly an edge of absorption, by 0.7 eV on average, and was usually too wide."}, "notes": ["Whether the gap is direct is judged in the zone of the magnetic cell, which is twice as large as the crystal's primitive cell and folds its bands.", "Excitations within a partly filled d shell can absorb light far below this gap.", "The remaining notes are on the crystal's structure and ground state.", "r²SCAN+U can choose the wrong magnetic order, or give one to a crystal that really has none."], "structure": {"cell": {"a": 4.949, "b": 4.895, "c": 12.68, "alpha": 84.66, "beta": 86.17, "gamma": 63.29}, "sites": [["Li", "1a", 0, 0, 0], ["Li", "2i", 0.2928, 0.1996, 0.428], ["Fe", "2i", -0.0138, 0.0797, 0.7493], ["H", "1c", 0, 0.5, 0], ["P", "2i", 0.3467, 0.4559, 0.6472], ["P", "2i", 0.3685, 0.3984, 0.8734], ["O", "2i", 0.0783, 0.7755, 0.6352], ["O", "2i", 0.2042, 0.2911, 0.9602], ["O", "2i", 0.2915, 0.7831, 0.123], ["O", "2i", 0.2544, 0.7407, 0.8638], ["O", "2i", 0.2789, 0.3074, 0.7626], ["O", "2i", 0.3547, 0.5324, 0.3415], ["O", "2i", 0.3548, 0.2327, 0.5721]], "relaxed_in": "r²SCAN+U (U = 2.5 eV on Fe)", "starting_structure": "a calculated one from the Materials Project"}, "values": {"band_gap_eV": 4.35, "gap_type": "indirect, but nearly direct", "least_direct_gap_eV": 4.38, "sizes_of_the_largest_moments_within_atomic_spheres_μB": {"Fe": 3.42}}, "ground_state": {"method": "r²SCAN+U", "program": "dft", "energy_above_hull_meV_per_atom": 37, "band_gap_eV": 3.62, "magnetic_order": "antiferromagnetic"}, "run_times": {"this_property": ["HSE06 single point with band energies (48 atoms, 12 k-points, bands at 5 k-points, spin-polarised): 1.7 min on 16 vCPUs (Intel Xeon)."]}}